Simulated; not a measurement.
{"material": "amorphous Al₂Ge₂O₇ on 4H-SiC", "family": "amorphous insulators on GaN and silicon carbide", "design": {"channel": "4H-SiC", "host": "Ge", "guest": "Al", "share": 0.5, "nitrogen": 0}, "what": "one periodic stack of amorphous Al₂Ge₂O₇ and 4H-SiC(0001), with two interfaces", "formula": "Al20C120Ge20H24O82Si120", "method": "Quenched from the melt with the learned potential PET-MAD, and partly relaxed in r²SCAN with the channel's inner planes held. The barriers use this stack's line-up, HSE06 edges for the channel, and dielectric-dependent PBE0 edges for the vibrating glass. The channel is two mirrored halves, whose backs are capped with hydrogen and face each other across a gap.", "check_against_measurements": {"summary": "Barriers for holes were compared with 18 photoemission values from three groups, mostly of simple oxides on GaN. A change of insulator within one group's values was 0.63 eV off, against 1.03 eV for predicting no change, but among the metal oxides alone it was hardly better than predicting no change. Barriers for electrons failed the same check (1.6 eV off, no better than no change), and oxynitrides, the interface's own dipole and the other properties are unchecked.", "properties": {"barrier for holes": {"bar": "missed, with an error in a change of 0.63 eV, where 0.5 was allowed and predicting no change gives 1.03", "least_change_taken_as_resolved": "0.65 eV"}}, "failed": {"barrier for electrons": "an error in a change of 1.63 eV, against a bar of 0.50 and 1.60 for predicting no change"}}, "known_limit": "Against 12 measured cases on GaN and SiC, ten of this method's conduction edges were within about 0.8 eV, as often high as low. MgO's was about 3 eV too low, and that of an oxide of Al and Ti 1.5 eV too high. So a change in the barrier for electrons between insulators was no better than predicting none.", "caveats": ["By our own rule, a cell is partly crystallised if its cations' strongest Bragg peak is over half a perfect crystal's. Glassy ones have 0.15 to 0.4 of it, and some lie between.", "The hybrid's gaps of these glasses can miss those of real films by about 2 eV either way. Silica's is 9.9 eV against a measured 8.9 (Afanas'ev and Stesmans, 2000), and MgO's barriers on GaN are 2.3 eV for holes and 0.1 for electrons, against a measured 1.2 and 2.8 (Supardan and colleagues, 2019)."], "against_photoemission": "This very pair wasn't compared. In the check's Al₂O₃ on 4H-SiC, the insulator's conduction edge over the channel's valence edge is 0.82 eV below one group's measured value, and the barrier for holes is 0.71 eV above one group's measured value. In the check's Al₂Hf₂O₇ on 4H-SiC, the insulator's conduction edge over the channel's valence edge is 0.24 eV below one group's measured value, and the barrier for holes is 1.01 eV above one group's measured value. This design may miss by another amount.", "quench_ps": 13.8, "partly_crystallised": false, "strongest_bragg_peak_of_the_cations": 0.227, "barriers_ev": {"electrons": -0.177, "holes": 3.831}, "r2scan_gap_at_one_k_point_ev": 1.899, "largest_force_left_ev_angstrom": 0.05, "structure_from_learned_potential": {"lattice_angstrom": [[9.228, 5.328, 0.0], [-9.228, 5.328, 0.0], [0.0, 0.0, 44.673]], "sites_fractional": [["Si", 0.9977, 0.4996, 0.6124], ["Si", 0.1679, 0.8291, 0.6149], ["Si", 0.0039, 0.0038, 0.6137], ["Si", 0.1706, 0.3333, 0.6124], ["Si", 0.3321, 0.663, 0.6145], ["Si", 0.3323, 0.1645, 0.6121], ["Si", 0.5028, 0.5009, 0.6132], ["Si", 0.67, 0.8376, 0.6154], ["Si", 0.4987, 0.0034, 0.6139], ["Si", 0.6662, 0.3316, 0.6137], ["Si", 0.8315, 0.6687, 0.6146], ["Si", 0.8384, 0.1684, 0.614], ["C", 0.1668, 0.6653, 0.5995], ["C", 0.3312, 0.9974, 0.5991], ["C", 0.1676, 0.1662, 0.5987], ["C", 0.3357, 0.5001, 0.5988], ["C", 0.5001, 0.8344, 0.6015], ["C", 0.5003, 0.3317, 0.5993], ["C", 0.6673, 0.6703, 0.5997], ["C", 0.8368, 0.0021, 0.5999], ["C", 0.6702, 0.1667, 0.5999], ["C", 0.8305, 0.5008, 0.5996], ["C", 0.0024, 0.8349, 0.601], ["C", 0.0019, 0.3333, 0.5992], ["Si", 0.1669, 0.6668, 0.5573], ["Si", 0.3325, 0.9989, 0.5571], ["Si", 0.1666, 0.1663, 0.5567], ["Si", 0.3338, 0.5003, 0.5571], ["Si", 0.5, 0.8333, 0.5581], ["Si", 0.5002, 0.3332, 0.5571], ["Si", 0.6667, 0.6676, 0.5576], ["Si", 0.8339, 0.0003, 0.5574], ["Si", 0.6675, 0.1666, 0.5574], ["Si", 0.8323, 0.5002, 0.5574], ["Si", 0.0006, 0.8336, 0.5579], ["Si", 0.0, 0.3331, 0.557], ["C", 0.1667, 0.5, 0.5431], ["C", 0.3333, 0.8333, 0.5431], ["C", 0.1667, 1.0, 0.5431], ["C", 0.3333, 0.3333, 0.5431], ["C", 0.5, 0.6667, 0.5431], ["C", 0.5, 0.1667, 0.5431], ["C", 0.6667, 0.5, 0.5431], ["C", 0.8333, 0.8333, 0.5431], ["C", 0.6667, 1.0, 0.5431], ["C", 0.8333, 0.3333, 0.5431], ["C", 0.0, 0.6667, 0.5431], ["C", 0.0, 0.1667, 0.5431], ["Si", 0.1667, 0.5, 0.5007], ["Si", 0.3333, 0.8333, 0.5007], ["Si", 0.1667, 1.0, 0.5007], ["Si", 0.3333, 0.3333, 0.5007], ["Si", 0.5, 0.6667, 0.5007], ["Si", 0.5, 0.1667, 0.5007], ["Si", 0.6667, 0.5, 0.5007], ["Si", 0.8333, 0.8333, 0.5007], ["Si", 0.6667, 1.0, 0.5007], ["Si", 0.8333, 0.3333, 0.5007], ["Si", 0.0, 0.6667, 0.5007], ["Si", 0.0, 0.1667, 0.5007], ["C", 0.1667, 0.6667, 0.4866], ["C", 0.3333, 0.0, 0.4866], ["C", 0.1667, 0.1667, 0.4866], ["C", 0.3333, 0.5, 0.4866], ["C", 0.5, 0.8333, 0.4866], ["C", 0.5, 0.3333, 0.4866], ["C", 0.6667, 0.6667, 0.4866], ["C", 0.8333, 0.0, 0.4866], ["C", 0.6667, 0.1667, 0.4866], ["C", 0.8333, 0.5, 0.4866], ["C", 0.0, 0.8333, 0.4866], ["C", 0.0, 0.3333, 0.4866], ["Si", 0.1667, 0.6667, 0.4443], ["Si", 0.3333, 0.0, 0.4443], ["Si", 0.1667, 0.1667, 0.4443], ["Si", 0.3333, 0.5, 0.4443], ["Si", 0.5, 0.8333, 0.4443], ["Si", 0.5, 0.3333, 0.4443], ["Si", 0.6667, 0.6667, 0.4443], ["Si", 0.8333, 0.0, 0.4443], ["Si", 0.6667, 0.1667, 0.4443], ["Si", 0.8333, 0.5, 0.4443], ["Si", 0.0, 0.8333, 0.4443], ["Si", 0.0, 0.3333, 0.4443], ["C", 1.0, 0.5, 0.4304], ["C", 0.1667, 0.8333, 0.4304], ["C", 0.0, 0.0, 0.4304], ["C", 0.1667, 0.3333, 0.4304], ["C", 0.3333, 0.6667, 0.4304], ["C", 0.3333, 0.1667, 0.4304], ["C", 0.5, 0.5, 0.4304], ["C", 0.6667, 0.8333, 0.4304], ["C", 0.5, 1.0, 0.4304], ["C", 0.6667, 0.3333, 0.4304], ["C", 0.8333, 0.6667, 0.4304], ["C", 0.8333, 0.1667, 0.4304], ["Si", 1.0, 0.5, 0.388], ["Si", 0.1667, 0.8333, 0.388], ["Si", 0.0, 0.0, 0.388], ["Si", 0.1667, 0.3333, 0.388], ["Si", 0.3333, 0.6667, 0.388], ["Si", 0.3333, 0.1667, 0.388], ["Si", 0.5, 0.5, 0.388], ["Si", 0.6667, 0.8333, 0.388], ["Si", 0.5, 1.0, 0.388], ["Si", 0.6667, 0.3333, 0.388], ["Si", 0.8333, 0.6667, 0.388], ["Si", 0.8333, 0.1667, 0.388], ["C", 0.1667, 0.6667, 0.3739], ["C", 0.3333, 0.0, 0.3739], ["C", 0.1667, 0.1667, 0.3739], ["C", 0.3333, 0.5, 0.3739], ["C", 0.5, 0.8333, 0.3739], ["C", 0.5, 0.3333, 0.3739], ["C", 0.6667, 0.6667, 0.3739], ["C", 0.8333, 0.0, 0.3739], ["C", 0.6667, 0.1667, 0.3739], ["C", 0.8333, 0.5, 0.3739], ["C", 0.0, 0.8333, 0.3739], ["C", 0.0, 0.3333, 0.3739], ["H", 0.1667, 0.6667, 0.3499], ["H", 0.3333, 0.0, 0.3499], ["H", 0.1667, 0.1667, 0.3499], ["H", 0.3333, 0.5, 0.3499], ["H", 0.5, 0.8333, 0.3499], ["H", 0.5, 0.3333, 0.3499], ["H", 0.6667, 0.6667, 0.3499], ["H", 0.8333, 0.0, 0.3499], ["H", 0.6667, 0.1667, 0.3499], ["H", 0.8333, 0.5, 0.3499], ["H", 0.0, 0.8333, 0.3499], ["H", 0.0, 0.3333, 0.3499], ["Si", 0.999, 0.5062, 0.9991], ["Si", 0.1644, 0.8381, 0.9981], ["Si", 0.0014, 0.0036, 0.0015], ["Si", 0.172, 0.3431, 0.9989], ["Si", 0.3375, 0.6701, 0.9996], ["Si", 0.3404, 0.1737, 0.9977], ["Si", 0.501, 0.503, 0.0008], ["Si", 0.6699, 0.8395, 0.9993], ["Si", 0.5097, 0.0103, 0.9981], ["Si", 0.6679, 0.342, 0.0012], ["Si", 0.8341, 0.671, 0.0008], ["Si", 0.8369, 0.1712, 0.0011], ["C", 0.1686, 0.6718, 0.0124], ["C", 0.3363, 0.0035, 0.0117], ["C", 0.1707, 0.1724, 0.0125], ["C", 0.3365, 0.5046, 0.015], ["C", 0.503, 0.84, 0.0131], ["C", 0.5018, 0.3379, 0.0148], ["C", 0.6676, 0.6706, 0.0137], ["C", 0.836, 0.0049, 0.0152], ["C", 0.6712, 0.1754, 0.0142], ["C", 0.8342, 0.5055, 0.0147], ["C", 0.0004, 0.8364, 0.0147], ["C", 0.0034, 0.34, 0.0132], ["Si", 0.1672, 0.6678, 0.0554], ["Si", 0.3338, 0.0003, 0.055], ["Si", 0.1678, 0.168, 0.0555], ["Si", 0.3337, 0.5006, 0.0565], ["Si", 0.5003, 0.8347, 0.0556], ["Si", 0.5, 0.3338, 0.0565], ["Si", 0.6667, 0.6674, 0.0562], ["Si", 0.8336, 0.0006, 0.0567], ["Si", 0.6671, 0.1679, 0.0563], ["Si", 0.8334, 0.5008, 0.0566], ["Si", 0.0001, 0.8336, 0.0566], ["Si", 0.001, 0.3348, 0.0559], ["C", 0.1667, 0.5, 0.0703], ["C", 0.3333, 0.8333, 0.0703], ["C", 0.1667, 1.0, 0.0703], ["C", 0.3333, 0.3333, 0.0703], ["C", 0.5, 0.6667, 0.0703], ["C", 0.5, 0.1667, 0.0703], ["C", 0.6667, 0.5, 0.0703], ["C", 0.8333, 0.8333, 0.0703], ["C", 0.6667, 1.0, 0.0703], ["C", 0.8333, 0.3333, 0.0703], ["C", 0.0, 0.6667, 0.0703], ["C", 0.0, 0.1667, 0.0703], ["Si", 0.1667, 0.5, 0.1127], ["Si", 0.3333, 0.8333, 0.1127], ["Si", 0.1667, 1.0, 0.1127], ["Si", 0.3333, 0.3333, 0.1127], ["Si", 0.5, 0.6667, 0.1127], ["Si", 0.5, 0.1667, 0.1127], ["Si", 0.6667, 0.5, 0.1127], ["Si", 0.8333, 0.8333, 0.1127], ["Si", 0.6667, 1.0, 0.1127], ["Si", 0.8333, 0.3333, 0.1127], ["Si", 0.0, 0.6667, 0.1127], ["Si", 0.0, 0.1667, 0.1127], ["C", 0.1667, 0.6667, 0.1268], ["C", 0.3333, 0.0, 0.1268], ["C", 0.1667, 0.1667, 0.1268], ["C", 0.3333, 0.5, 0.1268], ["C", 0.5, 0.8333, 0.1268], ["C", 0.5, 0.3333, 0.1268], ["C", 0.6667, 0.6667, 0.1268], ["C", 0.8333, 0.0, 0.1268], ["C", 0.6667, 0.1667, 0.1268], ["C", 0.8333, 0.5, 0.1268], ["C", 0.0, 0.8333, 0.1268], ["C", 0.0, 0.3333, 0.1268], ["Si", 0.1667, 0.6667, 0.1691], ["Si", 0.3333, 0.0, 0.1691], ["Si", 0.1667, 0.1667, 0.1691], ["Si", 0.3333, 0.5, 0.1691], ["Si", 0.5, 0.8333, 0.1691], ["Si", 0.5, 0.3333, 0.1691], ["Si", 0.6667, 0.6667, 0.1691], ["Si", 0.8333, 0.0, 0.1691], ["Si", 0.6667, 0.1667, 0.1691], ["Si", 0.8333, 0.5, 0.1691], ["Si", 0.0, 0.8333, 0.1691], ["Si", 0.0, 0.3333, 0.1691], ["C", 1.0, 0.5, 0.1831], ["C", 0.1667, 0.8333, 0.1831], ["C", 0.0, 0.0, 0.1831], ["C", 0.1667, 0.3333, 0.1831], ["C", 0.3333, 0.6667, 0.1831], ["C", 0.3333, 0.1667, 0.1831], ["C", 0.5, 0.5, 0.1831], ["C", 0.6667, 0.8333, 0.1831], ["C", 0.5, 1.0, 0.1831], ["C", 0.6667, 0.3333, 0.1831], ["C", 0.8333, 0.6667, 0.1831], ["C", 0.8333, 0.1667, 0.1831], ["Si", 1.0, 0.5, 0.2254], ["Si", 0.1667, 0.8333, 0.2254], ["Si", 0.0, 0.0, 0.2254], ["Si", 0.1667, 0.3333, 0.2254], ["Si", 0.3333, 0.6667, 0.2254], ["Si", 0.3333, 0.1667, 0.2254], ["Si", 0.5, 0.5, 0.2254], ["Si", 0.6667, 0.8333, 0.2254], ["Si", 0.5, 1.0, 0.2254], ["Si", 0.6667, 0.3333, 0.2254], ["Si", 0.8333, 0.6667, 0.2254], ["Si", 0.8333, 0.1667, 0.2254], ["C", 0.1667, 0.6667, 0.2396], ["C", 0.3333, 0.0, 0.2396], ["C", 0.1667, 0.1667, 0.2396], ["C", 0.3333, 0.5, 0.2396], ["C", 0.5, 0.8333, 0.2396], ["C", 0.5, 0.3333, 0.2396], ["C", 0.6667, 0.6667, 0.2396], ["C", 0.8333, 0.0, 0.2396], ["C", 0.6667, 0.1667, 0.2396], ["C", 0.8333, 0.5, 0.2396], ["C", 0.0, 0.8333, 0.2396], ["C", 0.0, 0.3333, 0.2396], ["H", 0.1667, 0.6667, 0.2635], ["H", 0.3333, 0.0, 0.2635], ["H", 0.1667, 0.1667, 0.2635], ["H", 0.3333, 0.5, 0.2635], ["H", 0.5, 0.8333, 0.2635], ["H", 0.5, 0.3333, 0.2635], ["H", 0.6667, 0.6667, 0.2635], ["H", 0.8333, 0.0, 0.2635], ["H", 0.6667, 0.1667, 0.2635], ["H", 0.8333, 0.5, 0.2635], ["H", 0.0, 0.8333, 0.2635], ["H", 0.0, 0.3333, 0.2635], ["O", 0.3328, 0.8718, 0.8951], ["O", 0.9837, 0.4871, 0.6482], ["Ge", 0.5705, 0.7647, 0.7791], ["O", 0.6919, 0.3893, 0.8539], ["O", 0.9766, 0.6864, 0.7024], ["Ge", 0.0016, 0.0823, 0.8032], ["Al", 0.822, 0.468, 0.7687], ["O", 0.8745, 0.8887, 0.9173], ["O", 0.0942, 0.4313, 0.6936], ["O", 0.6928, 0.6515, 0.8575], ["Ge", 0.1638, 0.7202, 0.8254], ["O", 0.8766, 0.8868, 0.6992], ["O", 0.0977, 0.7881, 0.8533], ["O", 0.1895, 0.1265, 0.8678], ["Ge", 0.6164, 0.2571, 0.8261], ["Ge", 0.2355, 0.2981, 0.8873], ["Al", 0.7951, 0.1882, 0.792], ["Al", 0.1807, 0.1124, 0.6745], ["O", 0.8315, 0.156, 0.9644], ["O", 0.1777, 0.3274, 0.649], ["O", 0.3203, 0.6425, 0.6506], ["O", 0.3466, 0.6565, 0.9635], ["O", 0.1882, 0.3954, 0.8635], ["O", 0.3681, 0.1939, 0.9623], ["O", 0.4667, 0.4878, 0.7522], ["O", 0.4391, 0.1228, 0.8511], ["Al", 0.8292, 0.9954, 0.9443], ["O", 0.2277, 0.7108, 0.7149], ["Ge", 0.7933, 0.1, 0.8776], ["O", 0.4318, 0.7854, 0.7659], ["O", 0.8414, 0.6469, 0.7667], ["O", 0.4749, 0.282, 0.6953], ["Ge", 0.5202, 0.1722, 0.6733], ["O", 0.9009, 0.076, 0.7696], ["Al", 0.3226, 0.8645, 0.7749], ["O", 0.0123, 0.0269, 0.6519], ["O", 0.4057, 0.6103, 0.9103], ["O", 0.4887, 0.0219, 0.6498], ["O", 0.6957, 0.8651, 0.6513], ["O", 0.745, 0.06, 0.9161], ["O", 0.1208, 0.7667, 0.7892], ["Al", 0.2552, 0.4851, 0.6709], ["O", 0.9807, 0.5136, 0.9633], ["Ge", 0.6089, 0.4757, 0.8727], ["Al", 0.4946, 0.3232, 0.9365], ["Al", 0.9236, 0.347, 0.673], ["O", 0.6457, 0.8705, 0.8138], ["O", 0.8093, 0.3214, 0.7023], ["O", 0.8737, 0.9968, 0.8633], ["O", 0.301, 0.2302, 0.7545], ["Ge", 0.8668, 0.9581, 0.7361], ["O", 0.3125, 0.9915, 0.7548], ["O", 0.493, 0.493, 0.9634], ["Ge", 0.6828, 0.1723, 0.9381], ["Ge", 0.8422, 0.4979, 0.938], ["O", 0.027, 0.9427, 0.7506], ["O", 0.4188, 0.3637, 0.8621], ["O", 0.7051, 0.1507, 0.758], ["Al", 0.5224, 0.9129, 0.8345], ["O", 0.3493, 0.3557, 0.9192], ["O", 0.8273, 0.6761, 0.6504], ["O", 0.1668, 0.1882, 0.7092], ["O", 0.876, 0.274, 0.8652], ["Al", 0.215, 0.0568, 0.7355], ["Ge", 0.1235, 0.7642, 0.8921], ["Al", 0.3272, 0.1969, 0.8376], ["Ge", 0.2895, 0.366, 0.7314], ["O", 0.8158, 0.3377, 0.9209], ["O", 0.1363, 0.8402, 0.9619], ["O", 0.6672, 0.3573, 0.9631], ["O", 0.9734, 0.485, 0.7516], ["O", 0.3234, 0.1555, 0.649], ["O", 0.9531, 0.6663, 0.9156], ["O", 0.1126, 0.9218, 0.9065], ["Ge", 0.7128, 0.1572, 0.7201], ["O", 0.9839, 0.987, 0.9644], ["O", 0.0939, 0.5372, 0.8258], ["O", 0.1509, 0.612, 0.8913], ["O", 0.5438, 0.0373, 0.962], ["O", 0.5066, 0.5009, 0.6492], ["O", 0.1804, 0.1395, 0.8097], ["Al", 0.0365, 0.3716, 0.8445], ["O", 0.6136, 0.6388, 0.7953], ["O", 0.4749, 0.2762, 0.8071], ["O", 0.8388, 0.669, 0.9629], ["O", 0.5323, 0.1748, 0.9155], ["Al", 0.6651, 0.5907, 0.7478], ["O", 0.639, 0.4673, 0.9119], ["Ge", 0.1524, 0.7929, 0.6906], ["O", 0.3695, 0.4712, 0.698], ["Al", 0.8387, 0.708, 0.688], ["O", 0.7871, 0.354, 0.8008], ["O", 0.6767, 0.5893, 0.7069], ["O", 0.6579, 0.3175, 0.6505], ["Al", 0.8395, 0.9992, 0.6719], ["O", 0.8559, 0.172, 0.6525], ["O", 0.0603, 0.1783, 0.9075], ["Al", 0.7243, 0.7555, 0.8259], ["Ge", 0.0156, 0.0133, 0.8901], ["O", 0.9104, 0.8774, 0.8087], ["O", 0.428, 0.7406, 0.8541], ["O", 0.6018, 0.0152, 0.8691], ["Al", 0.4672, 0.0552, 0.8853], ["O", 0.6997, 0.7969, 0.7487], ["O", 0.6866, 0.8524, 0.9636], ["O", 0.17, 0.817, 0.6515], ["O", 0.5446, 0.0756, 0.7035], ["Al", 0.9847, 0.8089, 0.7792], ["Ge", 0.3477, 0.5064, 0.9443], ["Al", 0.4734, 0.3363, 0.7705], ["O", 0.2045, 0.9796, 0.6982], ["Al", 0.5262, 0.4602, 0.6854], ["O", 0.3495, 0.8604, 0.8153], ["Ge", 0.3423, 0.6986, 0.888], ["Ge", 0.1142, 0.5266, 0.7281], ["O", 0.6458, 0.4056, 0.7553], ["Ge", 0.9841, 0.8296, 0.9411], ["O", 0.1867, 0.3673, 0.9626], ["O", 0.6303, 0.1003, 0.8156], ["O", 0.1969, 0.4443, 0.7483], ["O", 0.814, 0.0635, 0.7102], ["O", 0.9564, 0.2186, 0.8146]]}, "structure_after_r2scan": {"lattice_angstrom": [[9.228, 5.328, 0.0], [-9.228, 5.328, 0.0], [0.0, 0.0, 44.673]], "sites_fractional": [["Si", 0.9948, 0.4956, 0.6124], ["Si", 0.1652, 0.8248, 0.6145], ["Si", 0.0008, 0.9994, 0.6133], ["Si", 0.1678, 0.33, 0.612], ["Si", 0.3294, 0.6594, 0.6145], ["Si", 0.3292, 0.1603, 0.6119], ["Si", 0.4999, 0.4976, 0.6132], ["Si", 0.6667, 0.8334, 0.6149], ["Si", 0.4962, 0.9993, 0.6135], ["Si", 0.6632, 0.3281, 0.6136], ["Si", 0.8289, 0.6645, 0.6143], ["Si", 0.8355, 0.1641, 0.6135], ["C", 0.1643, 0.6616, 0.5995], ["C", 0.3288, 0.9939, 0.599], ["C", 0.1649, 0.1628, 0.5986], ["C", 0.3337, 0.4973, 0.5988], ["C", 0.4974, 0.8308, 0.6014], ["C", 0.4975, 0.3286, 0.5995], ["C", 0.6649, 0.6665, 0.5997], ["C", 0.8342, 0.9984, 0.5997], ["C", 0.6678, 0.1637, 0.5999], ["C", 0.8283, 0.4975, 0.5996], ["C", 0.0, 0.8312, 0.601], ["C", 0.9994, 0.3302, 0.5991], ["Si", 0.1665, 0.666, 0.5573], ["Si", 0.3321, 0.9983, 0.557], ["Si", 0.1663, 0.1658, 0.5566], ["Si", 0.3336, 0.4999, 0.557], ["Si", 0.4993, 0.8325, 0.558], ["Si", 0.4997, 0.3326, 0.5571], ["Si", 0.6662, 0.6668, 0.5575], ["Si", 0.8336, 0.9998, 0.5572], ["Si", 0.6673, 0.1663, 0.5573], ["Si", 0.8318, 0.4995, 0.5573], ["Si", 0.0002, 0.8331, 0.5577], ["Si", 0.9997, 0.3326, 0.557], ["C", 0.1667, 0.5, 0.5431], ["C", 0.3333, 0.8333, 0.5431], ["C", 0.1667, 1.0, 0.5431], ["C", 0.3333, 0.3333, 0.5431], ["C", 0.5, 0.6667, 0.5431], ["C", 0.5, 0.1667, 0.5431], ["C", 0.6667, 0.5, 0.5431], ["C", 0.8333, 0.8333, 0.5431], ["C", 0.6667, 1.0, 0.5431], ["C", 0.8333, 0.3333, 0.5431], ["C", 0.0, 0.6667, 0.5431], ["C", 0.0, 0.1667, 0.5431], ["Si", 0.1667, 0.5, 0.5007], ["Si", 0.3333, 0.8333, 0.5007], ["Si", 0.1667, 1.0, 0.5007], ["Si", 0.3333, 0.3333, 0.5007], ["Si", 0.5, 0.6667, 0.5007], ["Si", 0.5, 0.1667, 0.5007], ["Si", 0.6667, 0.5, 0.5007], ["Si", 0.8333, 0.8333, 0.5007], ["Si", 0.6667, 1.0, 0.5007], ["Si", 0.8333, 0.3333, 0.5007], ["Si", 0.0, 0.6667, 0.5007], ["Si", 0.0, 0.1667, 0.5007], ["C", 0.1667, 0.6667, 0.4866], ["C", 0.3333, 0.0, 0.4866], ["C", 0.1667, 0.1667, 0.4866], ["C", 0.3333, 0.5, 0.4866], ["C", 0.5, 0.8333, 0.4866], ["C", 0.5, 0.3333, 0.4866], ["C", 0.6667, 0.6667, 0.4866], ["C", 0.8333, 0.0, 0.4866], ["C", 0.6667, 0.1667, 0.4866], ["C", 0.8333, 0.5, 0.4866], ["C", 0.0, 0.8333, 0.4866], ["C", 0.0, 0.3333, 0.4866], ["Si", 0.1667, 0.6667, 0.4443], ["Si", 0.3333, 0.0, 0.4443], ["Si", 0.1667, 0.1667, 0.4443], ["Si", 0.3333, 0.5, 0.4443], ["Si", 0.5, 0.8333, 0.4443], ["Si", 0.5, 0.3333, 0.4443], ["Si", 0.6667, 0.6667, 0.4443], ["Si", 0.8333, 0.0, 0.4443], ["Si", 0.6667, 0.1667, 0.4443], ["Si", 0.8333, 0.5, 0.4443], ["Si", 0.0, 0.8333, 0.4443], ["Si", 0.0, 0.3333, 0.4443], ["C", 1.0, 0.5, 0.4304], ["C", 0.1667, 0.8333, 0.4304], ["C", 0.0, 0.0, 0.4304], ["C", 0.1667, 0.3333, 0.4304], ["C", 0.3333, 0.6667, 0.4304], ["C", 0.3333, 0.1667, 0.4304], ["C", 0.5, 0.5, 0.4304], ["C", 0.6667, 0.8333, 0.4304], ["C", 0.5, 1.0, 0.4304], ["C", 0.6667, 0.3333, 0.4304], ["C", 0.8333, 0.6667, 0.4304], ["C", 0.8333, 0.1667, 0.4304], ["Si", 1.0, 0.5, 0.388], ["Si", 0.1667, 0.8333, 0.388], ["Si", 0.0, 0.0, 0.388], ["Si", 0.1667, 0.3333, 0.388], ["Si", 0.3333, 0.6667, 0.388], ["Si", 0.3333, 0.1667, 0.388], ["Si", 0.5, 0.5, 0.388], ["Si", 0.6667, 0.8333, 0.388], ["Si", 0.5, 1.0, 0.388], ["Si", 0.6667, 0.3333, 0.388], ["Si", 0.8333, 0.6667, 0.388], ["Si", 0.8333, 0.1667, 0.388], ["C", 0.1667, 0.6667, 0.3739], ["C", 0.3333, 0.0, 0.3739], ["C", 0.1667, 0.1667, 0.3739], ["C", 0.3333, 0.5, 0.3739], ["C", 0.5, 0.8333, 0.3739], ["C", 0.5, 0.3333, 0.3739], ["C", 0.6667, 0.6667, 0.3739], ["C", 0.8333, 0.0, 0.3739], ["C", 0.6667, 0.1667, 0.3739], ["C", 0.8333, 0.5, 0.3739], ["C", 0.0, 0.8333, 0.3739], ["C", 0.0, 0.3333, 0.3739], ["H", 0.1667, 0.6667, 0.3499], ["H", 0.3333, 0.0, 0.3499], ["H", 0.1667, 0.1667, 0.3499], ["H", 0.3333, 0.5, 0.3499], ["H", 0.5, 0.8333, 0.3499], ["H", 0.5, 0.3333, 0.3499], ["H", 0.6667, 0.6667, 0.3499], ["H", 0.8333, 0.0, 0.3499], ["H", 0.6667, 0.1667, 0.3499], ["H", 0.8333, 0.5, 0.3499], ["H", 0.0, 0.8333, 0.3499], ["H", 0.0, 0.3333, 0.3499], ["Si", 0.9988, 0.5025, 0.0004], ["Si", 0.1629, 0.8351, 0.9984], ["Si", 0.9997, 0.0003, 0.0015], ["Si", 0.1686, 0.3392, 0.9994], ["Si", 0.3349, 0.668, 0.9998], ["Si", 0.3393, 0.1713, 0.9977], ["Si", 0.4985, 0.5012, 0.0011], ["Si", 0.6676, 0.8357, 0.9996], ["Si", 0.5075, 0.007, 0.9983], ["Si", 0.667, 0.3415, 0.0012], ["Si", 0.8328, 0.6683, 0.0015], ["Si", 0.8349, 0.1669, 0.0006], ["C", 0.1675, 0.6698, 0.0129], ["C", 0.3348, 0.0012, 0.0116], ["C", 0.1691, 0.1696, 0.0122], ["C", 0.3343, 0.5023, 0.0149], ["C", 0.5011, 0.8371, 0.0132], ["C", 0.5003, 0.3364, 0.0147], ["C", 0.6657, 0.6676, 0.0138], ["C", 0.8344, 0.0017, 0.0151], ["C", 0.6701, 0.1738, 0.0136], ["C", 0.8338, 0.5033, 0.015], ["C", 0.9995, 0.8345, 0.0148], ["C", 0.0007, 0.3356, 0.0135], ["Si", 0.1671, 0.6676, 0.0557], ["Si", 0.3335, 0.9998, 0.0551], ["Si", 0.1675, 0.1674, 0.0556], ["Si", 0.3334, 0.5002, 0.0566], ["Si", 0.5, 0.8341, 0.0558], ["Si", 0.4997, 0.3336, 0.0566], ["Si", 0.6662, 0.6667, 0.0564], ["Si", 0.8334, 0.0002, 0.0567], ["Si", 0.6672, 0.168, 0.0562], ["Si", 0.8332, 0.5003, 0.0568], ["Si", 1.0, 0.8333, 0.0567], ["Si", 0.0002, 0.3335, 0.0561], ["C", 0.1667, 0.5, 0.0703], ["C", 0.3333, 0.8333, 0.0703], ["C", 0.1667, 1.0, 0.0703], ["C", 0.3333, 0.3333, 0.0703], ["C", 0.5, 0.6667, 0.0703], ["C", 0.5, 0.1667, 0.0703], ["C", 0.6667, 0.5, 0.0703], ["C", 0.8333, 0.8333, 0.0703], ["C", 0.6667, 1.0, 0.0703], ["C", 0.8333, 0.3333, 0.0703], ["C", 0.0, 0.6667, 0.0703], ["C", 0.0, 0.1667, 0.0703], ["Si", 0.1667, 0.5, 0.1127], ["Si", 0.3333, 0.8333, 0.1127], ["Si", 0.1667, 1.0, 0.1127], ["Si", 0.3333, 0.3333, 0.1127], ["Si", 0.5, 0.6667, 0.1127], ["Si", 0.5, 0.1667, 0.1127], ["Si", 0.6667, 0.5, 0.1127], ["Si", 0.8333, 0.8333, 0.1127], ["Si", 0.6667, 1.0, 0.1127], ["Si", 0.8333, 0.3333, 0.1127], ["Si", 0.0, 0.6667, 0.1127], ["Si", 0.0, 0.1667, 0.1127], ["C", 0.1667, 0.6667, 0.1268], ["C", 0.3333, 0.0, 0.1268], ["C", 0.1667, 0.1667, 0.1268], ["C", 0.3333, 0.5, 0.1268], ["C", 0.5, 0.8333, 0.1268], ["C", 0.5, 0.3333, 0.1268], ["C", 0.6667, 0.6667, 0.1268], ["C", 0.8333, 0.0, 0.1268], ["C", 0.6667, 0.1667, 0.1268], ["C", 0.8333, 0.5, 0.1268], ["C", 0.0, 0.8333, 0.1268], ["C", 0.0, 0.3333, 0.1268], ["Si", 0.1667, 0.6667, 0.1691], ["Si", 0.3333, 0.0, 0.1691], ["Si", 0.1667, 0.1667, 0.1691], ["Si", 0.3333, 0.5, 0.1691], ["Si", 0.5, 0.8333, 0.1691], ["Si", 0.5, 0.3333, 0.1691], ["Si", 0.6667, 0.6667, 0.1691], ["Si", 0.8333, 0.0, 0.1691], ["Si", 0.6667, 0.1667, 0.1691], ["Si", 0.8333, 0.5, 0.1691], ["Si", 0.0, 0.8333, 0.1691], ["Si", 0.0, 0.3333, 0.1691], ["C", 1.0, 0.5, 0.1831], ["C", 0.1667, 0.8333, 0.1831], ["C", 0.0, 0.0, 0.1831], ["C", 0.1667, 0.3333, 0.1831], ["C", 0.3333, 0.6667, 0.1831], ["C", 0.3333, 0.1667, 0.1831], ["C", 0.5, 0.5, 0.1831], ["C", 0.6667, 0.8333, 0.1831], ["C", 0.5, 1.0, 0.1831], ["C", 0.6667, 0.3333, 0.1831], ["C", 0.8333, 0.6667, 0.1831], ["C", 0.8333, 0.1667, 0.1831], ["Si", 1.0, 0.5, 0.2254], ["Si", 0.1667, 0.8333, 0.2254], ["Si", 0.0, 0.0, 0.2254], ["Si", 0.1667, 0.3333, 0.2254], ["Si", 0.3333, 0.6667, 0.2254], ["Si", 0.3333, 0.1667, 0.2254], ["Si", 0.5, 0.5, 0.2254], ["Si", 0.6667, 0.8333, 0.2254], ["Si", 0.5, 1.0, 0.2254], ["Si", 0.6667, 0.3333, 0.2254], ["Si", 0.8333, 0.6667, 0.2254], ["Si", 0.8333, 0.1667, 0.2254], ["C", 0.1667, 0.6667, 0.2396], ["C", 0.3333, 0.0, 0.2396], ["C", 0.1667, 0.1667, 0.2396], ["C", 0.3333, 0.5, 0.2396], ["C", 0.5, 0.8333, 0.2396], ["C", 0.5, 0.3333, 0.2396], ["C", 0.6667, 0.6667, 0.2396], ["C", 0.8333, 0.0, 0.2396], ["C", 0.6667, 0.1667, 0.2396], ["C", 0.8333, 0.5, 0.2396], ["C", 0.0, 0.8333, 0.2396], ["C", 0.0, 0.3333, 0.2396], ["H", 0.1667, 0.6667, 0.2635], ["H", 0.3333, 0.0, 0.2635], ["H", 0.1667, 0.1667, 0.2635], ["H", 0.3333, 0.5, 0.2635], ["H", 0.5, 0.8333, 0.2635], ["H", 0.5, 0.3333, 0.2635], ["H", 0.6667, 0.6667, 0.2635], ["H", 0.8333, 0.0, 0.2635], ["H", 0.6667, 0.1667, 0.2635], ["H", 0.8333, 0.5, 0.2635], ["H", 0.0, 0.8333, 0.2635], ["H", 0.0, 0.3333, 0.2635], ["O", 0.3157, 0.8435, 0.8939], ["O", 0.9782, 0.4803, 0.6482], ["Ge", 0.5521, 0.737, 0.7776], ["O", 0.6719, 0.3632, 0.8525], ["O", 0.9664, 0.671, 0.7021], ["Ge", 0.9824, 0.0538, 0.8035], ["Al", 0.8067, 0.4406, 0.7686], ["O", 0.8663, 0.8712, 0.9179], ["O", 0.0868, 0.4184, 0.693], ["O", 0.6712, 0.6215, 0.8556], ["Ge", 0.1468, 0.6928, 0.8252], ["O", 0.8644, 0.8697, 0.6989], ["O", 0.0797, 0.7596, 0.8531], ["O", 0.1742, 0.1029, 0.8679], ["Ge", 0.5979, 0.2275, 0.8253], ["Ge", 0.2217, 0.2767, 0.8875], ["Al", 0.7803, 0.162, 0.7914], ["Al", 0.1736, 0.0959, 0.6743], ["O", 0.8277, 0.144, 0.9639], ["O", 0.1735, 0.3227, 0.6485], ["O", 0.3153, 0.6367, 0.6507], ["O", 0.3391, 0.6522, 0.9636], ["O", 0.1695, 0.3715, 0.8639], ["O", 0.3701, 0.1929, 0.9622], ["O", 0.4514, 0.4596, 0.7511], ["O", 0.423, 0.0928, 0.8504], ["Al", 0.8256, 0.9836, 0.9447], ["O", 0.2137, 0.6916, 0.7151], ["Ge", 0.7762, 0.0704, 0.8767], ["O", 0.4104, 0.7549, 0.7653], ["O", 0.8262, 0.6202, 0.7665], ["O", 0.4631, 0.2697, 0.6951], ["Ge", 0.5122, 0.1639, 0.6725], ["O", 0.8803, 0.0484, 0.7701], ["Al", 0.3016, 0.8352, 0.7742], ["O", 0.0068, 0.0175, 0.6519], ["O", 0.3984, 0.6036, 0.9106], ["O", 0.4862, 0.0157, 0.6496], ["O", 0.6896, 0.858, 0.6509], ["O", 0.739, 0.0404, 0.9155], ["O", 0.1023, 0.7394, 0.789], ["Al", 0.2506, 0.4781, 0.6705], ["O", 0.9832, 0.504, 0.9642], ["Ge", 0.5876, 0.4473, 0.8715], ["Al", 0.4882, 0.3404, 0.9392], ["Al", 0.918, 0.3374, 0.6721], ["O", 0.6249, 0.8378, 0.8128], ["O", 0.8058, 0.3089, 0.7021], ["O", 0.8626, 0.973, 0.8629], ["O", 0.2816, 0.2047, 0.7543], ["Ge", 0.8503, 0.9365, 0.7357], ["O", 0.2926, 0.9648, 0.7549], ["O", 0.4848, 0.4899, 0.9631], ["Ge", 0.674, 0.1512, 0.9362], ["Ge", 0.8417, 0.4826, 0.9407], ["O", 0.0092, 0.919, 0.7504], ["O", 0.3977, 0.3347, 0.8614], ["O", 0.6963, 0.1357, 0.7571], ["Al", 0.5033, 0.8819, 0.8332], ["O", 0.3338, 0.3472, 0.9194], ["O", 0.823, 0.6685, 0.6501], ["O", 0.154, 0.1701, 0.7085], ["O", 0.8547, 0.2447, 0.8644], ["Al", 0.1977, 0.0323, 0.7355], ["Ge", 0.1059, 0.738, 0.8922], ["Al", 0.3091, 0.1665, 0.8374], ["Ge", 0.2752, 0.3432, 0.7305], ["O", 0.8101, 0.3244, 0.9224], ["O", 0.1344, 0.8339, 0.962], ["O", 0.6659, 0.3689, 0.9632], ["O", 0.9618, 0.4636, 0.7521], ["O", 0.3175, 0.1449, 0.649], ["O", 0.942, 0.6458, 0.9168], ["O", 0.1009, 0.899, 0.9061], ["Ge", 0.705, 0.1438, 0.7192], ["O", 0.9805, 0.9784, 0.9643], ["O", 0.0744, 0.5093, 0.8251], ["O", 0.1319, 0.5846, 0.8907], ["O", 0.5398, 0.03, 0.9623], ["O", 0.5008, 0.496, 0.6493], ["O", 0.1601, 0.1063, 0.81], ["Al", 0.0177, 0.3454, 0.8446], ["O", 0.5976, 0.6105, 0.7929], ["O", 0.4553, 0.2458, 0.8063], ["O", 0.8377, 0.663, 0.9638], ["O", 0.5345, 0.1447, 0.9125], ["Al", 0.6499, 0.5633, 0.7479], ["O", 0.6161, 0.4457, 0.91], ["Ge", 0.1419, 0.7752, 0.6899], ["O", 0.3583, 0.457, 0.6981], ["Al", 0.8276, 0.6915, 0.6877], ["O", 0.7705, 0.3266, 0.8008], ["O", 0.6669, 0.5709, 0.707], ["O", 0.6518, 0.3122, 0.6507], ["Al", 0.8344, 0.9884, 0.6713], ["O", 0.8521, 0.1641, 0.6523], ["O", 0.0494, 0.1555, 0.9079], ["Al", 0.7047, 0.7242, 0.824], ["Ge", 0.0037, 0.9907, 0.8901], ["O", 0.8908, 0.8489, 0.8078], ["O", 0.401, 0.7076, 0.852], ["O", 0.5853, 0.9776, 0.8679], ["Al", 0.4547, 0.0244, 0.8842], ["O", 0.6832, 0.775, 0.7478], ["O", 0.6816, 0.843, 0.9639], ["O", 0.1654, 0.8097, 0.6514], ["O", 0.536, 0.0687, 0.7034], ["Al", 0.9683, 0.7836, 0.7785], ["Ge", 0.3346, 0.5015, 0.9446], ["Al", 0.4558, 0.3067, 0.7695], ["O", 0.1928, 0.9616, 0.6982], ["Al", 0.5149, 0.4476, 0.685], ["O", 0.3311, 0.8338, 0.8144], ["Ge", 0.3227, 0.6718, 0.8866], ["Ge", 0.1009, 0.5054, 0.7279], ["O", 0.6303, 0.3787, 0.7553], ["Ge", 0.9789, 0.8176, 0.9421], ["O", 0.1783, 0.3616, 0.963], ["O", 0.6135, 0.071, 0.8146], ["O", 0.181, 0.4194, 0.7478], ["O", 0.8034, 0.0469, 0.71], ["O", 0.9409, 0.1927, 0.8146]]}, "definitions": "The barrier for holes is the channel's valence edge less the insulator's, and that for electrons is the insulator's conduction edge less the channel's. By our own rule, the glass's valence edge passes over one filled level for every 20 anions, which in oxides usually puts it 0.2 to 0.7 eV under the highest, and with nitrogen can put it further. Its conduction edge passes over up to as many empty levels that are spread over fewer than ten atoms.", "run_times": ["r²SCAN and HSE06 on the channel's crystal (8 atoms): 8 s on 16 vCPUs (Intel Xeon).", "melt, quench and vibrations of the glass with PET-MAD, 6 runs (121 atoms): 3,716 to 3,879 s each on 4 vCPUs (AMD EPYC).", "r²SCAN relaxation of the glass in the DFT code, 6 runs (121 atoms): 170 to 587 s each on 16 vCPUs (AMD EPYC, Intel Xeon).", "levels of the glass in the DFT code, once with HSE06 and twice with dielectric-dependent PBE0, 6 runs (121 atoms): 421 to 585 s each on 16 vCPUs (AMD EPYC, Intel Xeon).", "melt and quench of the insulator on the channel with PET-MAD, 10 runs (290 atoms): 1,272 to 2,353 s each on 16 vCPUs (AMD EPYC).", "r²SCAN relaxation of the stack in the DFT code, 10 runs (386 atoms): 254 to 558 s each on 16 vCPUs (AMD EPYC, Intel Xeon)."]}